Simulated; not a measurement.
{"formula": "V4MoCr5", "space_group": "P4/mmm", "property": "magnetic moments under pressure", "method": {"name": "r²SCAN, from cells of slightly less and more volume with the shape and atoms relaxed, at 0 K", "program": "dft", "known_error": "In our tests of r²SCAN on three strongly magnetic metals, the net moment's fall with pressure was within 12% of the measured one in two of them, but three times too small in YFe₂, and in 29 crystals whose d ln m/d ln V was 1 or more, another meta-GGA found no magnetic order in half, and typically differed by a factor of two in the rest."}, "notes": ["r²SCAN can give V, Cr or Mn moments that are too large, or that the real metal lacks, and may then make it far too soft. In one test, on ten metals in which a third or more of the atoms were of those elements and had at least 1 μB, three bulk moduli were 24 to 43% below the measured ones, and the rest within 18%.", "The remaining notes are on the crystal's structure and ground state.", "r²SCAN puts the magnetic metals Cr, Fe and Co too low in energy beside many of their compounds, so one that has been made can seem unstable, most of all where that element is among its competing phases.", "r²SCAN can give a metal moments that are too large, or that the real one lacks, and can choose the wrong order."], "structure": {"cell": {"a": 2.961, "c": 14.749}, "sites": [["V", "2g", 0, 0, 0.2028], ["V", "2g", 0, 0, 0.401], ["Mo", "1a", 0, 0, 0], ["Cr", "1d", 0.5, 0.5, 0.5], ["Cr", "2h", 0.5, 0.5, 0.1022], ["Cr", "2h", 0.5, 0.5, 0.3009]], "relaxed_in": "r²SCAN", "starting_structure": "a calculated one from the Alexandria database"}, "values": {"log_moment_slope_with_log_volume": 4.51, "hydrostatic_bulk_modulus_GPa": 148}, "ground_state": {"method": "r²SCAN", "program": "dft", "energy_above_hull_meV_per_atom": 80, "magnetic_order": "ferrimagnetic"}, "notes_on_the_results": {"notes": ["With 2% less and more volume (steps of 0.02 in ln V), and the shape and atoms relaxed, in the same magnetic order, the pressure changes by +3.14 and −2.78 GPa, which is a bulk modulus of 148 GPa. Each 1% of volume changes a by 0.34% and c by 0.31%.", "The integral of the spin density's size, which is 1.35 μB per atom, changes by −9.08% when squeezed and by +8.98% when stretched, so d ln m/d ln V is 4.51. The net moment changes by −0.069 and +0.050 μB per formula unit."]}, "run_times": {"this_property": ["r²SCAN relaxation in a fixed cell, 5 runs (10 atoms, 676 k-points, spin-polarised): from 20 s (1 step) to 45 s (4 steps) on 16 vCPUs (Intel Xeon), summing to 2.6 min."]}}